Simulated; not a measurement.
{"formula": "Ag2ZnGeS4", "space_group": "Pmn2_1", "property": "lattice thermal conductivity", "of": {"temperature_K": 300}, "method": {"name": "the phonons' Boltzmann equation with three-phonon, four-phonon and isotope scattering, and wave-like tunnelling between branches, on forces from r²SCAN", "program": "The DFT code, phono3py 4.13 and FourPhonon 1.3, with our own scripts for the force constants", "known_error": "In our test of r²SCAN near 300 K on 44 crystals that are bonded in three dimensions, it lay typically 13% above single crystals' measured values and 50% above polycrystals', and one in ten was off by a factor of 2."}, "notes": ["The crystal is taken as perfectly ordered, and any mixing of its elements on one kind of site, as in a solid solution, would usually lower the conductivity, and greatly if their masses differ widely.", "The conductivity is a mean over directions, for the perfect lattice as it is at 0 K, whether or not that survives to this temperature.", "The force constants were fitted to the forces in 86 randomly displaced supercells, with Born charges found by perturbation theory with r²SCAN.", "The strongest bonds set the cubic forces' share, which says little of a loosely held atom.", "The carriers' medians are weighted by the heat that each mode carries, and that of the free path needn't be the product of the other two. These medians follow whichever modes still carry the heat, so more scattering can raise them.", "Branches are counted from the lowest at each wavevector.", "The phonons' mesh has 441 wavevectors, and a listed mode's share of the heat is that of all its equivalent wavevectors together. The modes nearest Γ also stand for the longer waves that the mesh misses, so their shares, and those of the lowest frequencies, depend on the mesh. The four-phonon rates are sampled at random, so the lifetime and share of a mode that is scattered mostly that way can be far off.", "Tunnelling between branches is in the conductivity, and is left out of the shares of the heat and of the medians.", "Wavevectors q are in the reciprocal axes of the conventional cell.", "The remaining notes are on the crystal's structure and ground state.", "r²SCAN puts Cu's and Ag's filled d levels too high, so such a compound's gap is typically 0.6 to 1.1 eV too narrow, and can close."], "caution": "The crystal's structure or ground state is in some doubt; see the notes after the results.", "structure": {"cell": {"a": 7.454, "b": 7.086, "c": 6.503}, "sites": [["Ag", "4b", 0.242, 0.1668, 0], ["Zn", "2a", 0, 0.3572, 0.4791], ["Ge", "2a", 0, 0.6607, 0.9846], ["S", "2a", 0, 0.3774, 0.8408], ["S", "2a", 0, 0.6516, 0.3269], ["S", "4b", 0.2446, 0.823, 0.8866]], "relaxed_in": "r²SCAN", "starting_structure": "a calculated one from the Alexandria database"}, "values": {"conductivity_W_per_m_K": 1.2, "conductivity_by_axis_W_per_m_K": {"a": 1.7, "b": 0.9, "c": 1.1}, "isotopically_pure_conductivity_W_per_m_K": 1.2, "conductivity_in_100_nm_grains_W_per_m_K": 0.86, "conductivity_by_axis_within_one_100_nm_grain_W_per_m_K": {"a": 1.2, "b": 0.59, "c": 0.77}, "frequency_below_which_heat_is_carried_in_100_nm_grains_cm-1": {"50%": 38, "90%": 148}, "percent_of_heat_by_the_lowest_three_branches_in_100_nm_grains": 47, "lattice_thermal_diffusivity_mm2_per_s": 0.7, "isochoric_heat_capacity_MJ_per_m3_K": 1.76, "heat_carriers": {"median_free_path_nm": 32, "median_speed_km_per_s": 1.7, "median_lifetime_ps": 14, "percent_of_heat_capacity_that_carries_half_the_heat": 0.4}, "frequency_below_which_heat_is_carried_cm-1": {"50%": 28, "90%": 109}, "percent_of_heat_by_frequency_cm-1": {"0 to 25": 43, "25 to 50": 28, "50 to 75": 9, "75 to 100": 9, "100 to 125": 5, "125 to 150": 1, "150 to 175": 1, "175 to 200": 1, "200 to 225": 1, "over 225": 4}, "percent_of_heat_by_branch": {"1": 25, "2": 28, "3": 10, "4": 4, "5": 1, "6": 1, "7 to 48": 30}, "modes_that_carry_the_most_heat": [{"branch": 2, "at": "q = (1/7, 0, 0)", "equivalent_wavevectors": 2, "frequency_cm-1": 12, "speed_km_per_s": 1.9, "lifetime_ps": 170, "percent_of_heat": 5.7}, {"branch": 1, "at": "q = (1/7, 0, 0)", "equivalent_wavevectors": 2, "frequency_cm-1": 12, "speed_km_per_s": 2.0, "lifetime_ps": 140, "percent_of_heat": 5.3}, {"branch": 3, "at": "q = (0, 1/7, 0)", "equivalent_wavevectors": 2, "frequency_cm-1": 30, "speed_km_per_s": 4.2, "lifetime_ps": 27, "percent_of_heat": 4.8}, {"branch": 2, "at": "q = (0, 0, 1/9)", "equivalent_wavevectors": 2, "frequency_cm-1": 10, "speed_km_per_s": 1.7, "lifetime_ps": 190, "percent_of_heat": 4.5}, {"branch": 2, "at": "q = (0, 1/7, 1/9)", "equivalent_wavevectors": 4, "frequency_cm-1": 19, "speed_km_per_s": 2.2, "lifetime_ps": 42, "percent_of_heat": 3.3}, {"branch": 1, "at": "q = (0, 1/7, 1/9)", "equivalent_wavevectors": 4, "frequency_cm-1": 15, "speed_km_per_s": 1.6, "lifetime_ps": 70, "percent_of_heat": 2.9}, {"branch": 1, "at": "q = (0, 1/7, 0)", "equivalent_wavevectors": 2, "frequency_cm-1": 11, "speed_km_per_s": 1.6, "lifetime_ps": 110, "percent_of_heat": 2.6}, {"branch": 1, "at": "q = (1/7, 0, 1/9)", "equivalent_wavevectors": 4, "frequency_cm-1": 15, "speed_km_per_s": 1.9, "lifetime_ps": 42, "percent_of_heat": 2.3}], "heat_capacity_weighted_anharmonic_linewidth_percent_of_frequency": 3.8, "cubic_forces_at_classical_thermal_displacements_percent_of_harmonic": 22, "four_phonon_percent_of_heat_carrying_phonons_scattering": 24, "tunnelling_percent_of_conductivity": 11}, "ground_state": {"method": "r²SCAN", "program": "dft", "energy_above_hull_meV_per_atom": 13, "magnetic_order": "none"}, "notes_on_the_results": {"notes": ["The conductivity would be 37% higher without four-phonon scattering, and unchanged in the relaxation-time approximation.", "Our own correction for the longest sound waves, which phono3py's mesh samples poorly, gives 17% of the conductivity.", "The grains' walls are taken to scatter every phonon. The conductivity in grains includes 0.14 W/(m K) of tunnelling, which was calculated again with the walls' scattering added to the modes' widths. The values by axis within one grain include tunnelling.", "Tunnelling isn't calculated again for the mean values without four-phonon scattering and with one isotope of each element, but is held at 0.14 W/(m K).", "By the fitted force constants, the lowest optical mode at Γ is 32 cm⁻¹, moving the atoms mostly along a, with 89% of its kinetic energy on Ag and 11% on S; and the lowest mode of the waves that double the cell, at q = (0, 1/2, 0), is 27 cm⁻¹, moving the atoms mostly along a, with 58% of its kinetic energy on Ag, 20% on S, 12% on Ge and 11% on Zn. Under 40 cm⁻¹ the fit can be off by tens of cm⁻¹, and can hide a weak instability. A mode can be low because its atoms are heavy, so these shares needn't show which atom is held most loosely.", "A separate calculation of its harmonic spectrum, by frozen waves, found no imaginary mode at its own wavevectors.", "The remaining notes are on the crystal's structure and ground state.", "The crystal lies 13 meV per atom above another structure of this formula, one from the Materials Project in space group I-4."]}, "run_times": {"this_property": ["Drawing of randomly displaced supercells: 2 s on 4 vCPUs (Intel Xeon).", "r²SCAN single point, 90 runs: from 8 s (48 atoms, 6 k-points) to 41 s (80 atoms, 12 k-points) on 16 vCPUs, summing to 24 min.", "r²SCAN DFPT permittivity and Born charges with their ground state (16 atoms, 72 k-points, 294-point k-mesh for the density and further k-points of its own for the field's response): 2.5 min on 16 vCPUs (AMD EPYC).", "phono3py and FourPhonon, phonon Boltzmann transport with three-phonon scattering and randomly sampled four-phonon processes, after a fit of force constants to given forces (16 atoms, 441 three-phonon q-points): 6.2 min on 16 vCPUs (AMD EPYC).", "Together these used 8.8 vCPU-hours."]}}